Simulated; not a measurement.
{"film": "amorphous In–Ga–Zn oxide (In:Ga:Zn = 1:1:4)", "defect": "one added H", "method": "Plane-wave PAW DFT in VASP 6.6.1, with the potentials In_d, Ga_d_GW, Zn, O and H, at 450 eV, in a periodic amorphous cell of about 72 metal atoms, made self-consistent at the one k-point (¼, ¼, ¼). Each run begins with a rough one in PBEsol, which in a charged cell gives a BRMIX warning, as it starts from neutral atoms. Every run is a single point at a structure that r²SCAN relaxed in our DFT code, in a cell that a learned potential had quenched. A defect's structure is a minimum from a search about one site. It needn't be the lowest there, nor its charge the stable one. The cell has one defect for about 100 O, and a uniform background cancels any charge. Its O are matched to the perfect film's by the least movement, which also names any vacant site, and a distance from the defect is from the nearest of that site and its H. r²SCAN and LAK are meta-GGAs, and HSE06 is a screened hybrid. A quadrupole coupling, as NMR sees it, is C_Q = eQV_zz/h, where V_zz is the largest principal value in size of the electric field gradient at the nucleus, with the atoms at rest and no spin. η is that tensor's asymmetry, from 0 to 1, and near 1 the sign of C_Q means little. Q is 2.85783 for ²H, −25.58 for ¹⁷O, 772 for ¹¹⁵In, 107 for ⁷¹Ga and 122 for ⁶⁷Zn, in mb (Pyykkö, Mol. Phys. 116, 1328, 2018), the last good to 8%. The cores are frozen, so their polarisation is left out. The atoms described are any H, any hydroxyl's O, the nearest metal to any H on metal and, where electrons are trapped, the nearby metal or pair of metals whose spheres gain most s electrons in r²SCAN. Beside an H, those must also match the metals that hold the electrons in our DFT code. If that leaves no O or no metal, the most changed one is added, which is that within 4 Å whose 1s level the defect moves most, up or down. In, Ga and Zn count as bonded to O within 2.65, 2.35 and 2.5 Å, and to H within 2.45, 2.2 and 2.25, and H to O within 1.3.", "film's_making": "The film is modelled by 6 cubic, periodic and stoichiometric cells of 156 atoms, with no surface and no hydrogen of their own. A learned potential cooled each from a melt, at 10 K/ps from 1,900 to 700 K, at no pressure. 2 more of this film's cells were dropped for beginning to crystallise. r²SCAN relaxed the cells to zero pressure, though a cube keeps a shear stress of about 1 GPa, and aged them: it put a vacancy (neutral, and +2) or a proton at each O, or a hydride beside each metal atom, relaxed, undid that and relaxed again, and kept any form that was over 0.04 eV lower with no O–O or metal–metal bond. A wider search can still find lower ones. A sputtered or ALD film isn't made so, and its structure may differ.", "known_errors": "Against PySCF's r²SCAN with all electrons in 11 small molecules, the gradients at In, Ga and Zn were on average 10 to 12% too small with the usual potentials, and 2 to 4% with semicore ones, which free the next s and p shells. With either they were about 4% too small at O, and 3% too large at H. In four cells of amorphous InGaZnO₄, semicore potentials raised In's by 10%, Ga's by 9% and Zn's by 4%. No value here is corrected for that. In five defects' cells with the usual potentials, a cutoff of 600 eV or four k-points moved an element's in r²SCAN by under 1% on average. No larger cell was tried, and no second code has repeated a film.", "lab_check": "Against seven measured couplings of Zn, Ga and O in crystalline oxides and hydroxides, r²SCAN's median miss was 20%, which misses our bar of 15%, LAK's 20% and HSE06's 18%. r²SCAN's were 20 to 26% too small at three Ga, 43% at the one Zn, and up to 17% too large at three O. With semicore potentials, which we tried afterwards, its median miss was 18%. We found none at In or H, or in a film.", "series": "Quadrupole couplings: added H atoms in amorphous In–Ga–Zn oxide (In:Ga:Zn = 1:1:4)", "cell": {"name": "cell 5, site 107", "atoms_with_no_defect": "In12 Ga12 Zn48 O84", "side_Å": 12.55, "film's_density_g/cm³": 5.7}, "charge": "+1", "hydrogen_is": "a hydroxyl", "atoms_within_4_Å_of_the_defect_or_described_below,_by_their_numbers_in_this_cell,_xyz_in_Å": "H 156: 0.00 0.00 0.00; O 141: -0.24 -0.78 -0.54; O 92: 0.49 0.55 1.88; Zn 55: 2.13 -0.33 1.08; Zn 63: 0.21 -2.41 0.46; Zn 28: -2.42 -0.47 -0.47; Zn 68: -0.08 -0.57 -2.60; O 112: -2.67 0.72 1.01; O 101: 3.00 0.62 -0.32; In 10: -1.52 0.59 2.74; O 107: -2.14 -0.02 -2.36; O 144: 2.07 -2.46 0.99; O 108: -1.61 2.79 -1.08; O 147: 0.50 1.19 -3.17; Zn 49: -2.40 2.70 0.70; Zn 53: 2.63 2.53 -0.50; O 123: -2.77 -2.43 -0.34; In 4: 0.94 2.71 2.40; O 90: 1.26 3.62 0.46; Ga 15: -2.42 1.81 -2.44; O 83: -1.35 2.78 2.41; Zn 50: 1.29 -0.18 3.70; O 93: 0.21 -3.81 -0.94; O 86: -2.08 -1.41 3.08; O 152: -0.81 -3.56 1.62", "nuclei": [{"nucleus": "²H of atom 156", "is": "a hydroxyl's H", "neighbours_(and_how_many_O_each_metal_has)": "nearest O at 0.976 and 2.02 Å; its O has Zn at 1.97 Å (4 O), Zn at 2.08 Å (5 O), Zn at 2.21 Å (5 O)", "C_Q_MHz": {"r²SCAN": 0.263, "LAK": 0.263, "HSE06": 0.265}, "η": {"r²SCAN": 0.03, "LAK": 0.03, "HSE06": 0.03}}, {"nucleus": "¹⁷O of atom 141", "is": "a hydroxyl's O", "neighbours_(and_how_many_O_each_metal_has)": "Zn at 1.97 Å (4 O), Zn at 2.08 Å (5 O), Zn at 2.21 Å (5 O); H at 0.976 Å", "from_the_defect_Å": 0.98, "in_the_perfect_film": "Zn at 1.93 Å (4 O), Zn at 1.98 Å (5 O), Zn at 1.99 Å (4 O), Zn at 2.10 Å (5 O)", "moved_from_there_Å": 0.29, "in_the_perfect_film_in_r²SCAN": {"C_Q_MHz": 2.57, "η": 0.74}, "C_Q_MHz": {"r²SCAN": -5.67, "LAK": -5.91, "HSE06": -5.74}, "η": {"r²SCAN": 0.54, "LAK": 0.48, "HSE06": 0.55}}, {"nucleus": "⁶⁷Zn of atom 63", "is": "the most changed metal within 4 Å", "neighbours": "O at 1.92, 1.93, 1.97 and 1.99 Å; nearest metal Zn at 2.90 Å", "from_the_defect_Å": 2.46, "in_the_perfect_film": "O at 1.90, 1.92, 1.93 and 2.00 Å; nearest metal Zn at 2.70 Å", "moved_from_there_Å": 0.13, "in_the_perfect_film_in_r²SCAN": {"C_Q_MHz": -17.1, "η": 0.98}, "C_Q_MHz": {"r²SCAN": 15.0, "LAK": 15.3, "HSE06": 15.3}, "η": {"r²SCAN": 0.81, "LAK": 0.79, "HSE06": 0.83}}], "other_atoms_within_4_Å": {"columns": "the atom (and its neighbours), its distance from the defect in Å, C_Q in MHz in the perfect film in r²SCAN, the same here in r²SCAN, LAK and HSE06, and η here in r²SCAN", "rows": ["O 92 (In2Zn2) 2.02 3.30 2.82 2.68 2.94 0.83", "Zn 55 (4 O, was 5 O) 2.41 20.7 -21.0 -21.2 -21.7 0.57", "Zn 28 (5 O, was 4 O) 2.51 -16.7 17.3 17.9 18.1 0.94", "Zn 68 (5 O) 2.66 -16.8 -15.0 -15.3 -15.8 0.53", "O 112 (In2Zn2) 2.95 2.22 2.05 1.92 2.16 0.59", "O 101 (GaZn2) 3.08 4.18 4.12 3.83 4.25 0.51", "In 10 (5 O) 3.18 254 255 251 268 0.50", "O 107 (InGaZn2) 3.19 3.04 -2.64 -2.51 -2.75 0.78", "O 144 (GaZn3) 3.36 3.68 3.90 3.57 4.09 0.87", "O 108 (GaZn2) 3.40 5.71 5.71 5.33 5.91 0.91", "O 147 (InZn2) 3.42 5.37 5.30 4.75 5.58 0.56", "Zn 49 (4 O) 3.68 14.2 14.6 15.1 15.1 0.79", "Zn 53 (4 O) 3.68 16.3 14.3 14.7 -14.9 0.99", "O 123 (In2Zn2) 3.70 -2.73 -2.75 -2.54 -2.93 0.78", "In 4 (6 O) 3.74 -107 43 42 45 0.63", "O 90 (InZn3) 3.86 -1.37 -1.00 0.90 -1.15 0.94", "Ga 15 (4 O) 3.89 4.5 2.7 2.8 2.9 0.52", "O 83 (In2Zn2) 3.92 -1.09 -1.36 -1.30 -1.41 0.57", "Zn 50 (4 O) 3.93 19.3 24.9 25.5 25.5 0.81", "O 93 (InZn3) 3.94 -3.17 -3.32 -3.17 -3.51 0.60", "O 86 (In3) 3.98 3.88 3.90 3.63 4.15 0.43", "O 152 (InZn3, was InZn2) 3.99 2.20 1.55 1.46 1.59 0.56"]}, "run_times": ["r²SCAN ground state, with core levels and field gradients, in VASP, 2 runs (156 to 157 atoms): 428 to 602 s each on 16 vCPUs (AMD EPYC, Intel Xeon).", "LAK ground state, with core levels and field gradients, in VASP (157 atoms): 731 s on 16 vCPUs (AMD EPYC).", "HSE06 ground state, with core levels and field gradients, in VASP (157 atoms): 3,217 s on 16 vCPUs (AMD EPYC)."]}